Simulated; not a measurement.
{"formula": "Au5ZnIn", "space_group": "Cmcm", "property": "plasma frequency and Fermi velocity", "method": {"name": "r²SCAN", "program": "The DFT code and BoltzTraP2 26.3.1", "known_error": "In our tests on 28 metals, its plasma frequencies missed the measured ones by 13% in the median and were mostly too high, most of all in the magnets Fe and FeSn, at 1.7 and 2.6 times the measured."}, "notes": ["BoltzTraP2 interpolated the bands from 995 irreducible k-points. The sums over the Fermi surface are at 300 K, without spin–orbit coupling. The plasma frequency is Drude's, unscreened. All electrons are taken to have one mean free path λ, which isn't calculated. Correlations that make electrons heavier are left out."], "structure": {"cell": {"a": 7.346, "b": 6.535, "c": 10.578}, "sites": [["Au", "4c", 0, 0.073, 0.25], ["Au", "16h", 0.1972, 0.3665, 0.106], ["Zn", "4a", 0, 0, 0], ["In", "4c", 0, 0.6564, 0.25]], "relaxed_in": "r²SCAN", "starting_structure": "a calculated one from the Alexandria database"}, "values": {"plasma_frequency_eV": 6.86, "rms_fermi_velocity_1e5_m_per_s": 11.6, "resistivity_times_mean_free_path_1e-16_ohm_m2": 12.5, "lowest_plasma_frequency_eV": 6.6, "highest_plasma_frequency_eV": 7.3, "resistivity_times_mean_free_path_along_best_axis_1e-16_ohm_m2": 11.4, "resistivity_times_mean_free_path_along_worst_axis_1e-16_ohm_m2": 13.4}, "ground_state": {"method": "r²SCAN", "program": "dft", "energy_above_hull_meV_per_atom": 23, "magnetic_order": "none"}, "notes_on_the_results": {"notes": ["The plasma frequency is 7.30 eV along a, 6.65 along b and 6.60 along c, with a root mean square of 6.86. On their own k-mesh, these sums have 0.24 states per eV and atom at the Fermi level.", "The resistivity times λ is 11.4 × 10⁻¹⁶ Ω m² along a, 13.0 along b and 13.4 along c, with a harmonic mean of 12.5."]}, "run_times": {"this_property": ["r²SCAN single point with band energies, 8 runs (14 atoms, 180 k-points): from 12 s (bands at 62 k-points) to 51 s (bands at 497 k-points) on 16 vCPUs, summing to 4.2 min.", "BoltzTraP2, band interpolation and Boltzmann transport, 4 runs (14 atoms, 7 bands): from 16 s (153 irreducible k-points) to 26 s (62 irreducible k-points) on 4 vCPUs (Intel Xeon), summing to 81 s.", "Together these used 73 vCPU-minutes."]}}